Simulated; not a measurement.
{"formula": "Ba6Au3Sn", "space_group": "P2_1/m", "property": "Mössbauer parameters", "of": {"nucleus": "119Sn"}, "method": {"name": "r²SCAN", "program": "dft", "known_error": "In our tests its isomer shifts missed 27 measured ones by 0.12 mm/s on average, and its splittings were typically a quarter off, and too large for tin(II)."}, "notes": ["The parameters are for atoms at rest. Velocities are for the γ ray of 23.87 keV. The splitting has the sign of eQVzz, for the excited level's tabulated quadrupole moment Q of −132 mb (Stone, IAEA, INDC(NDS)-0833, 2021).", "The isomer shift is against CaSnO₃ or SnO₂, from the density at the nucleus by a straight line that is fitted to the measured shifts of 27 sites. How well it ranks similar crystals hasn't been tested.", "Spin–orbit coupling is left out, which can move the gradients at and beside Au and Sn. In our tests it moved some heavy elements' by next to nothing, and Bi's in Bi₂Se₃ by over half.", "Where the asymmetry is near 1, the signs and Vzz's axis say little."], "values": {"sites": {"Sn": {"isomer_shift_mm_per_s": 2.01, "quadrupole_splitting_mm_per_s": -0.74, "Vzz_1e21_V_per_m2": 7.88, "asymmetry": 0.93, "Vzz_axis": "at 44° to its shortest bond (to Ba)"}}}, "structure": {"cell": {"a": 13.335, "b": 4.95, "c": 13.772, "beta": 109.49}, "sites": [["Ba", "2e", 0.0271, 0.25, 0.3901], ["Ba", "2e", 0.1052, 0.25, 0.9423], ["Ba", "2e", 0.385, 0.25, 0.5415], ["Ba", "2e", 0.5781, 0.25, 0.9001], ["Ba", "2e", 0.6951, 0.25, 0.242], ["Ba", "2e", 0.7644, 0.25, 0.7277], ["Au", "2e", 0.06, 0.25, 0.1657], ["Au", "2e", 0.3435, 0.25, 0.9233], ["Au", "2e", 0.8161, 0.25, 0.497], ["Sn", "2e", 0.446, 0.25, 0.2973]], "relaxed_in": "r²SCAN", "starting_structure": "a calculated one from the Alexandria database"}, "ground_state": {"method": "r²SCAN", "program": "dft", "energy_above_hull_meV_per_atom": 65, "magnetic_order": "none"}, "notes_on_the_results": {"notes": ["By Löwdin's projections, Sn's valence shell holds 1.43 s and 3.18 p electrons, of which the p orbital along the axis of Vzz holds 1.03 electrons, and the two across it 1.08 each on average. These counts move charge from anions to cations, so they compare only between sites with like neighbours, and to about 0.03 electron. In our tests an imbalance of under 0.2 electron followed the gradient poorly. In a few test crystals an s electron was worth about +3.6 mm/s of shift, and a p electron −0.4."]}, "run_times": {"this_property": ["r²SCAN single point with electric field gradients, 2 runs (20 atoms): 32 s (120 k-points) and 77 s (216 k-points) on 16 vCPUs (Intel Xeon).", "r²SCAN single point (20 atoms, 120 k-points): 64 s on 16 vCPUs (Intel Xeon).", "Together these used 46 vCPU-minutes."]}}